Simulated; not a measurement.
{"formula": "LiNi2AtO6", "space_group": "R3", "property": "magnetic ground state among collinear orders", "method": {"name": "r²SCAN+U (U = 2.4 eV on Ni)", "program": "dft", "known_error": "On oxides and halides with a U in our tests, it told rightly whether a magnet has a net moment or is an antiferromagnet in 158 of 184, missed measured ordered moments by 0.3 μB on average, and gave an order to 10 of 11 that really have none."}, "notes": ["The moments are spins alone, and a site's is that within a sphere whose radius is about 0.4 of its atom's shortest bond.", "A label such as Ni1 counts that element's sites, in the structure's order.", "The values with spin–orbit coupling rest on a further run, with no atom moved and the spins started along c. All the others leave it out.", "Nearly all the compounds of At from which the hull is built are copies of like elements' compounds, so a missing competing phase is likelier than usual.", "Spin–orbit coupling, left out unless a result names it, is strong in At. In our r²SCAN tests it raised four astatides' formation energies by 0.2 eV per At atom, lowered KAtF₄'s by as much, and narrowed the astatides' gaps by up to 0.9 eV.", "In our tests on oxides of divalent Mn or Ni, the gap in r²SCAN with a U was mostly too narrow, by up to 1.8 eV."], "caution": "Some of these results are doubtful; see the notes after them.", "values": {"magnetic_order": "ferrimagnetic", "kind_of_order_is_decided_in_this_method": true, "net_moment_μB_per_formula_unit": 0.0, "site_moments_μB": {"Ni1": 1.67, "Ni2": -1.67}, "with_spin_orbit": {"sizes_of_spin_moments_μB": {"Ni": 1.67}}, "without_it_on_the_same_k_points": {"sizes_of_spin_moments_μB": {"Ni": 1.67}}, "list_of_orders": [{"order": "the ground state's order (spins opposed in all of the Ni1–Ni2 pairs at 3.74 Å and all at 3.89 Å)", "energy_meV_per_magnetic_atom": -33}, {"order": "spins opposed in 2/3 of the Ni1–Ni2 pairs at 3.74 Å and 2/3 at 3.89 Å", "energy_meV_per_magnetic_atom": -22}, {"order": "spins opposed in none of the Ni1–Ni2 pairs at 3.74 Å and all at 3.89 Å", "energy_meV_per_magnetic_atom": -20}, {"order": "spins opposed in 1/3 of the Ni1–Ni2 pairs at 3.74 Å and 2/3 at 3.89 Å", "energy_meV_per_magnetic_atom": -19.0}, {"order": "parallel spins", "energy_meV_per_magnetic_atom": 0}]}, "structure": {"cell": {"a": 5.193, "c": 14.14}, "sites": [["Li", "3a", 0, 0, 0], ["Ni", "3a", 0, 0, 0.213], ["Ni", "3a", 0, 0, 0.7213], ["At", "3a", 0, 0, 0.523], ["O", "9b", 0.0051, 0.3171, 0.1213], ["O", "9b", 0.0445, 0.6822, 0.2827]], "relaxed_in": "r²SCAN+U (U = 2.4 eV on Ni)", "starting_structure": "a guess, made by putting other elements into another crystal's structure, with its cell estimated from like compounds, by learned potentials and a fit to DFT's volumes"}, "ground_state": {"method": "r²SCAN+U", "program": "dft", "energy_above_hull_meV_per_atom": 83}, "notes_on_the_results": {"notes": ["By their coarse meshes of k-points, the list's energies can be several meV off.", "Its opposed Ni moments are equal, as in an antiferromagnet, and it counts as ferrimagnetic only because no symmetry relates their sites. Spins are opposed in all of the Ni1–Ni2 pairs at 3.74 Å and in all at 3.89 Å.", "This is the lowest state found from 14 collinear starts. The list's distances and energies, per Ni, are from rougher runs with fewer k-points, on the structure relaxed from parallel spins. With the two compared states relaxed and with the full k-points, this state lies 37 meV per Ni below parallel spins. The list leaves out further states, from −15.4 up."]}}